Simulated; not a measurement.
{"material": "amorphous Sb₁₈Ge₁₄Te₅₁Se₁₇", "nominal_atomic_percent": {"Ge": 14.0, "Sb": 18.0, "Se": 17.0, "Te": 51.0}, "how_its_cells_were_made": "A learned potential (a NEP) cooled 6 melts of about 100 atoms (starting temperature 1200 K) at 0.7 K/ps, under 0.3 GPa, and another, PET-MAD, annealed them. VASP, in r²SCAN+rVV10 without spin, then relaxed each glass's atoms and volume at 0 K. The melts were cooled under a load, which was chosen to bring six trial glasses near their measured densities. So fast a quench leaves more disorder than a real glass has, and the composition may really crystallise or unmix.", "cells": 6, "density": {"method": "The volume that VASP's r²SCAN+rVV10 gave after the learned potential's quench.", "known_error": "It was about 4% under the measured density in 32 chalcogenide glasses and films.", "g_per_cm3": 5.43}, "thermal_conductivity": {"method": "Calculated by the harmonic theory of Allen and Feldman, in r²SCAN+rVV10 without spin, by our plane-wave PAW DFT code. That relaxed each cell's atoms again at its volume, to 0.003 eV/Å, and found its force constants by perturbation theory, at 300 eV and Γ. They were interpolated to 4×4×4 wavevectors, with the long-ranged forces of the Born charges. Those forces are left out in cells 1, 5 and 6, and the levels there are smeared by 0.05 eV. A mode's diffusivity sums its couplings to the others by the heat flux, and we gave that sum's delta function a Gaussian's standard deviation of 0.28 to 0.3 meV, which is four spacings of the lower half of the modes. The modes have Bose–Einstein statistics, and the structure is frozen at every temperature. Anharmonicity, the long free paths of sound waves, any electrons' heat and a film's interfaces are left out.", "known_error": "It usually reads low, and it failed its check on changes. For about 35 chalcogenide glasses and films at room temperature, it gave a median of about 0.75 of the measured value, and 0.6 to 1.15 for eight in ten. Most bulk selenides read about 0.7, as did Ge₂Sb₂Te₅, the best-measured film, while one laboratory's films and two Te-rich glasses mostly read high. It followed the changes among bulk Ge–Ga–Se glasses, but among like tellurides it did worse than assuming none. Other temperatures are unchecked, and many such glasses soften or crystallise below 600 K.", "numerical_tests": "In tests on about ten chalcogenide cells, another k-point moved the value at 300 K by up to 4%, and the recommended 500 eV by about 1% at most. Leaving out the Born charges' forces lowered it by 2 to 6%. VASP's force constants, with our own sum, gave 7% more in one cell. Twice the atoms moved GeSe₂'s by −1 ± 3%.", "cautions": ["Some of these results are doubtful; see the notes after them."], "at_300_k_w_per_m_k": 0.135, "its_standard_error_over_the_cells": 0.003, "by_cell_at_300_k_w_per_m_k": {"1": 0.126, "2": 0.128, "3": 0.138, "4": 0.146, "5": 0.133, "6": 0.137}, "thermal_diffusivity_at_300_k_mm2_per_s": 0.114, "by_temperature_w_per_m_k": {"100 K": 0.127, "150 K": 0.132, "200 K": 0.133, "250 K": 0.134, "300 K": 0.135, "400 K": 0.135, "500 K": 0.135, "600 K": 0.136}, "notes_on_the_results": {"cautions": ["In cells 2 and 3, some interpolated modes away from Γ are imaginary, and are left out.", "Cell 1: Its response to a field was very uneven, or off by over 10% by the program's estimate, so it was run again without the field.", "Cell 6: Its response to a field was very uneven, or off by over 10% by the program's estimate, so it was run again without the field."]}}, "minimum_thermal_conductivity": {"method": "Cahill and Pohl's formula, for comparison, with the speeds of sound from Voigt's averages of VASP's r²SCAN+rVV10 elastic constants. For those a learned potential proposed how the ions follow a strain.", "known_error": "It reads high. For about 35 chalcogenides, the value at 300 K was a median 1.3 times the measured one, and 1.1 to 2.1 for eight in ten. Such cells' Young's moduli average about 14% under the measured ones, so the speeds are probably a little low.", "longitudinal_and_transverse_speeds_km_per_s": [2.21, 1.19], "at_300_k_w_per_m_k": 0.24, "at_high_temperature_w_per_m_k": 0.24}, "thermodynamics": {"method": "Our harmonic sums over the same r²SCAN+rVV10 modes of our DFT code, at constant volume.", "known_error": "They weren't checked against measurements. They leave out anharmonicity, expansion, the glass transition and the configurational entropy.", "heat_capacity_j_per_g_k": {"100 K": 0.179, "150 K": 0.201, "200 K": 0.211, "250 K": 0.216, "300 K": 0.219, "400 K": 0.222, "500 K": 0.223, "600 K": 0.224}, "vibrational_entropy_at_300_k_j_per_k_and_mole_of_atoms": 47.5, "zero_point_energy_mev_per_atom": 20.1}, "vibrations": {"method": "Our sums over the same harmonic r²SCAN+rVV10 modes and Allen–Feldman diffusivities of our DFT code, with the cells pooled. A participation ratio is 1 where all atoms share a mode's energy equally.", "known_error": "They weren't checked against measurements. In four cells of various glasses, VASP's wavenumbers agreed within about 5 cm⁻¹ (root mean square). So small a cell describes the lowest band poorly, and overstates a localised mode's participation ratio.", "columns": ["per cent of the modes", "their mean diffusivity in mm²/s", "per cent of the conductivity at 300 K", "their mean participation ratio at Γ", "per cent of the infrared intensity at Γ, by the Born charges of cells 2, 3 and 4"], "by_wavenumber_per_cm": {"0 to 20": [3.5, 0.455, 14.5, 0.39, 0.6], "20 to 40": [11.7, 0.26, 27.5, 0.47, 3.6], "40 to 60": [15.3, 0.18, 24.8, 0.46, 6.6], "60 to 80": [14.8, 0.127, 16.9, 0.45, 10.5], "80 to 100": [10.4, 0.078, 7.3, 0.33, 10.0], "100 to 120": [6.0, 0.048, 2.5, 0.17, 9.6], "120 to 140": [6.5, 0.037, 2.1, 0.16, 12.7], "140 to 160": [8.9, 0.029, 2.3, 0.17, 10.5], "160 to 180": [7.1, 0.018, 1.1, 0.12, 6.7], "180 to 200": [3.2, 0.009, 0.2, 0.05, 4.9], "200 to 220": [4.1, 0.01, 0.3, 0.06, 5.9], "220 to 240": [3.4, 0.008, 0.2, 0.05, 6.8], "240 to 260": [2.1, 0.004, 0.1, 0.05, 4.1], "260 to 280": [2.4, 0.004, 0.1, 0.04, 5.6], "280 to 300": [0.7, 0.001, 0.0, 0.03, 2.0]}}, "dielectric_response": {"method": "Perturbation theory in r²SCAN+rVV10 by our DFT code, on one shifted k-point, with the ions' part from the harmonic modes at Γ. One soft mode can dominate that part in a cell, so these are medians over cells 2, 3 and 4.", "known_error": "These weren't checked against measurements, and defect levels in a quenched cell's gap can inflate them. In 99 chalcogenide cells the electronic constant was a median 6% above that of a method in VASP, and the static one 9%. In cells 2, 3 and 4, the program warned that the k-points may be too few for this response.", "electronic_dielectric_constant": 14.3, "static_dielectric_constant": 29.9, "mean_born_charges_e": {"Ge": 2.42, "Sb": 3.19, "Se": -1.99, "Te": -1.1}}, "run_times": ["r²SCAN+rVV10 relaxation, perturbation theory with a field and Allen–Feldman sums in our DFT code, 5 runs (100 atoms): 2,978 to 3,346 s each on 16 vCPUs (AMD EPYC).", "r²SCAN+rVV10 relaxation, perturbation theory and Allen–Feldman sums in our DFT code, 3 runs (100 atoms): 3,067 to 3,220 s each on 16 vCPUs (AMD EPYC)."]}